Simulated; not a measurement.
{"formula": "CaSeO4", "space_group": "I4_1/a", "property": "point defect", "of": {"defect": "F on O's site"}, "method": {"name": "HSE06 supercell at one k-point, with the atoms held where r²SCAN left them after a search in PBEsol, and corrected for its size", "program": "VASP 6.6.1, with our DFT code for the band gap and the permittivities, and pydefect 0.10.1 for the correction", "known_error": "Twenty donors' levels were 0.13 eV from measured ones on average, but the eight deeper than 0.1 eV were 0.3 off and the worst 1.2; it binds localised holes less deeply than our study in r²SCAN, by up to 2 eV in the widest gaps."}, "notes": ["Charges from +1 to −1 were calculated, in a supercell of 60 atoms whose images lie 9.9 Å apart. There, at one mean-value k-point, away from Γ, VASP relaxed ten defect structures with PBEsol, and then, with r²SCAN, the best at each charge that the defect held. A relaxation stops, often at its first step in the second functional, once it is predicted to gain under 4 meV more in the first or 8 meV in the second, and that gain is counted. One that runs out of steps may have up to 50 meV left. The size correction (after Kumagai and Oba) uses a static permittivity of 8.7 to 10.1 by axis.", "Only the nearest neighbours are listed, so longer bonds may be left out.", "The remaining notes are on the crystal's structure and ground state.", "The gap in r²SCAN is typically 20 to 30% too narrow, by our tests."], "caution": "Some of these results are doubtful; see the notes after them.", "structure": {"origin_choice": 2, "cell": {"a": 5.055, "c": 11.631}, "sites": [["Ca", "4a", 0, 0.25, 0.125], ["Se", "4b", 0, 0.25, 0.625], ["O", "16f", 0.1319, 0.009, 0.7014]], "relaxed_in": "r²SCAN", "starting_structure": "a calculated one from the Materials Project"}, "values": {"host_band_gap_eV": 5.78, "stable_charges": [1, 0, -1], "transition_levels": [{"charges": "+1/0", "above_valence_band_eV": 2.65, "below_conduction_band_eV": 3.13}, {"charges": "0/-1", "above_valence_band_eV": 2.75, "below_conduction_band_eV": 3.02}]}, "ground_state": {"method": "r²SCAN", "program": "our DFT code", "energy_above_hull_meV_per_atom": 0, "magnetic_order": "none"}, "notes_on_the_results": {"notes": ["VASP then ran HSE06 on four of the defect's structures and on the perfect cell, with the atoms held. Those are the states that were stable in r²SCAN or might become so, and the hybrid hasn't tested any other charge. The valence-band top is the perfect cell's highest level, moved by r²SCAN's step from its k-point to the true top, and the gap of 5.8 eV is HSE06's by our DFT code.", "As the Fermi level rises through the gap, the defect's charge goes from +1 to 0, then −1. (+1/0) lies 2.65 eV above the valence-band top and 3.13 eV below the conduction-band bottom. (0/−1) lies 2.75 eV above the valence-band top and 3.02 eV below the conduction-band bottom.", "Counting from the valence-band top, the study from r²SCAN's energies, in the same gap, has (+1/0) unsettled at 2.09 eV; (0/−1) at 3.16 eV. That study's energy at a charge of 0 isn't plain r²SCAN's, whose self-interaction tends to spread a carrier. The trapped hole's energy is taken from its orbital, as calculated in the same structure without that carrier.", "At a charge of +1, it has 1 Se at 1.82 Å and 2 Ca at 2.61 to 2.71 Å, where O had 1 Se at 1.65 Å and 2 Ca at 2.44 to 2.50 Å. At a charge of 0, with one unpaired electron and 96% of the atoms' spin on one Se, three O and one F, it has 2 Ca at 2.21 to 2.26 Å, 1 Se at 2.27 Å and 2 O at 2.62 to 2.65 Å, where O had 1 Se at 1.65 Å and 2 Ca at 2.44 to 2.50 Å, and lies 0.5 Å off the site. At a charge of −1, it has 2 Ca at 2.13 to 2.17 Å, 2 O at 2.44 to 2.57 Å and 1 Se at 2.47 Å, where O had 1 Se at 1.65 Å and 2 Ca at 2.44 to 2.50 Å, and lies 0.8 Å off the site.", "With self-interaction taken out, the study in r²SCAN traps a hole 3.16 eV from the valence-band top, at a charge of 0. Methods can differ by half an eV or more on such a carrier, even on one structure.", "The charge 0 is stable by only 0.05 eV, which is within this method's error, so it may not be stable at all. HSE06 often makes so wide a gap too narrow, by a few tenths of an eV or, in the widest, by over 2 eV, so levels may lie further from one edge or both than is given, and one just inside the true gap may be missed.", "Another form of this crystal is 1 meV per atom lower, so this one may be unstable to a distortion that this supercell can't hold."]}, "run_times": {"this_property": ["Our DFT code, r²SCAN single point (12 atoms, 75 k-points): 6 s on 4 vCPUs (AMD EPYC).", "Our DFT code, HSE06 single point with band energies (12 atoms, 32 k-points, bands at 1 k-point): 21 s on 16 vCPUs (AMD EPYC).", "Our DFT code, r²SCAN single point with band energies (12 atoms, 128 k-points, bands at 4 k-points): 9 s on 4 vCPUs (AMD EPYC).", "Our DFT code, r²SCAN DFPT Γ-point phonons, permittivity and Born charges with their ground state (12 atoms, 75 k-points, further k-points of its own for the field's response): 24 s on 16 vCPUs (Intel Xeon).", "pydefect, finite-size charge corrections, 16 runs: 2 to 3 s each on 4 vCPUs (Intel Xeon), summing to 35 s.", "Its runs, timed or not, include those on the perfect crystal, and the semilocal search for the defect's structures."]}}